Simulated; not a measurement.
{"formula": "Se2S", "space_group": "P2_1", "property": "piezoelectric response", "method": {"name": "r²SCAN+rVV10, from the Berry phases and stresses of strained cells, the Born charges and the vibrations at Γ, at 0 K, with the response to a field in r²SCAN", "program": "dft", "known_error": "In our tests of r²SCAN on three crystals like wurtzite, d₃₃ was 2 to 20% from the measured one, and a soft crystal's coefficients, or those whose electrons' and atoms' parts largely cancel, can be much further off."}, "notes": ["The coefficients are the independent ones of one domain, in Voigt's notation, with x along a and y in the plane of a and b. e is for a held strain, and d for a free crystal.", "The remaining notes are on the crystal's structure and ground state.", "The gap in r²SCAN+rVV10 is typically 20 to 30% too narrow, by our tests."], "caution": "The crystal's structure or ground state is in some doubt; see the notes after the results.", "structure": {"cell": {"a": 4.089, "b": 8.247, "c": 4.764, "beta": 89.32}, "sites": [["Se", "2a", -0.0172, 0, 0.4269], ["Se", "2a", 0.3748, 0.6044, 0.2187], ["S", "2a", -0.0367, 0.197, 0.1092]], "relaxed_in": "r²SCAN+rVV10", "starting_structure": "a calculated one from the Alexandria database"}, "values": {"largest_longitudinal_e_C_per_m2": 0.17, "largest_longitudinal_d_pC_per_N": 10.9, "largest_shear_d_pC_per_N": 20.5, "size_of_hydrostatic_d_pC_per_N": 5.7, "largest_longitudinal_g_mV_m_per_N": 154, "largest_thickness_coupling_k2_percent": 2.0, "largest_shear_thickness_coupling_k2_percent": 2.5, "largest_clamped_film_e31f_C_per_m2": 0.14, "largest_harvesting_figure_GPa": 0.3, "e_C_per_m2": {"e14": 0.07, "e16": 0.04, "e21": 0.03, "e22": 0.13, "e23": 0.06, "e25": 0.09, "e34": 0.06, "e36": 0.05}, "d_pC_per_N": {"d14": 8.6, "d16": 11.1, "d21": 0.3, "d22": 5.8, "d23": -0.4, "d25": 9.0, "d34": 7.7, "d36": 13.2}, "elastic_constants_GPa": {"C11": 19.7, "C12": 5.6, "C13": 10.4, "C22": 20.8, "C23": 11.3, "C33": 93.7, "C44": 8.5, "C55": 8.9, "C66": 4.2, "C15": -0.3, "C25": 1.3, "C35": 2.5, "C46": -0.3}}, "ground_state": {"method": "r²SCAN+rVV10", "program": "dft", "energy_above_hull_meV_per_atom": 41, "magnetic_order": "none"}, "notes_on_the_results": {"notes": ["The longitudinal e is largest in size along (x, y, z) = (0.46, 0.72, 0.52), at +0.17 C/m². Of that, +0.02 comes from the electrons with the atoms held, and +0.15 from the atoms' shifts, to which the vibration at 329 cm⁻¹ (75% S and 25% Se, by kinetic energy) gives +0.13.", "A plate's most nearly longitudinal thickness vibration has a coupling k² of up to 2.0%, with the plate's normal along (x, y, z) = (0.50, 0.84, 0.21). Along it, the static permittivity with the cell held is 6.7, and the stiffness against stretching is 19 GPa. A shear thickness vibration's k² is up to 2.5%, with the normal along (x, y, z) = (0.83, 0.00, 0.56). Its motion is along (x, y, z) = (0.00, 1.00, 0.00), with an e of 0.11 C/m² in size and a stiffness at zero field of 5.3 GPa. The static permittivity along that normal is 9.6.", "In a film that its substrate holds in the plane, the transverse coefficient e₃₁,f, which is the charge on its faces for a stretch in the plane, is up to 0.14 C/m² in size, with the film's normal along (x, y, z) = (0.63, 0.73, 0.27). With that normal, e₃₁,f is −0.14 C/m² for a stretch along (x, y, z) = (−0.23, −0.16, 0.96), against −0.05 for one across that. Of the −0.14, −0.01 comes from the electrons with the atoms held, and −0.13 from the atoms' shifts, to which the vibration at 329 cm⁻¹ (75% S and 25% Se, by kinetic energy) gives −0.15. The harvesting figure e₃₁,f²/ε is up to 0.3 GPa, with the normal along (x, y, z) = (0.56, 0.79, 0.25), where the film's relative permittivity is 7.1.", "In size, the largest longitudinal d is 10.9 pC/N, along (x, y, z) = (0.57, 0.66, 0.50). The largest voltage coefficient g of a plate with electrodes on its faces, which is d over the free crystal's permittivity, both along its normal, is 154 mV m/N, along (x, y, z) = (0.53, 0.76, 0.36). The largest shear coefficient of any cut is 20.5 pC/N in size, with the field along (x, y, z) = (0.76, 0.00, 0.65), and the shear in a plane that contains the field. The hydrostatic coefficient, which is the polarisation that an equal pressure on all sides gives, is 5.7 pC/N in size. For a field along the polar axis, in whichever sense gives the larger result, the least of the three principal strain coefficients is −4.5 pC/N.", "The remaining notes are on the crystal's structure and ground state.", "Another structure of this formula, one built by analogy with a form of TeSe₂, in space group C2, lies 6 meV per atom below the crystal."]}, "run_times": {"this_property": ["r²SCAN+rVV10 finite-difference Γ-point phonons with their ground state (6 atoms, 108 k-points): 54 s on 16 vCPUs (AMD EPYC).", "r²SCAN DFPT permittivity and Born charges with their ground state (6 atoms, 108 k-points, further k-points of its own for the field's response): 41 s on 16 vCPUs (AMD EPYC).", "r²SCAN+rVV10 single point with Berry-phase polarisation, 6 runs (6 atoms, 224 k-points): 47 to 72 s each on 4 vCPUs (AMD EPYC), summing to 5.3 min.", "r²SCAN+rVV10 single point with Berry-phase polarisation, 3 runs (6 atoms, 224 k-points): 20 to 32 s each on 16 vCPUs (AMD EPYC), summing to 78 s.", "Together these used 67 vCPU-minutes."]}}